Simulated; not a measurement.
{"formula": "CuZrF6·4H2O", "space_group": "P2_1/c", "property": "refractive index and optical absorption", "method": {"name": "r²SCAN+rVV10 by independent particles, moved to HSE06's gap, without excitons, local fields, phonons or spin–orbit coupling", "program": "dft", "known_error": "We have no test on magnets, and in our tests on 54 other crystals with direct gaps over 1.2 eV, it missed the refractive index measured below the gap by 3% on average."}, "notes": ["The onsets share the error of HSE06's gap. In our tests on nine magnetic oxides of copper, HSE06's gap was always wider than the measured one, by 1.4 eV on average.", "Coordinates of k are in the reciprocal axes of the conventional cell.", "The remaining notes are on the crystal's structure and ground state.", "Without a U, the gap in r²SCAN+rVV10 of a compound with moments on an open d shell can be several times too narrow.", "r²SCAN+rVV10 can choose the wrong magnetic order, or give one to a crystal that really has none."], "caution": "Some of these results are doubtful; see the notes after them.", "structure": {"cell": {"a": 5.457, "b": 9.867, "c": 7.473, "beta": 104.26}, "sites": [["Cu", "2a", 0, 0, 0], ["Zr", "2d", 0.5, 0, 0.5], ["O", "4e", 0.1179, 0.1596, 0.8887], ["O", "4e", 0.2491, 0.6214, 0.4302], ["H", "4e", 0.2139, 0.22, 0.9843], ["H", "4e", 0.2214, 0.1485, 0.7995], ["H", "4e", 0.2252, 0.6322, 0.2968], ["H", "4e", 0.238, 0.7125, 0.4796], ["F", "4e", 0.2574, 0.0617, 0.2704], ["F", "4e", 0.2375, 0.6245, 0.0626], ["F", "4e", 0.3825, 0.1553, 0.6363]], "relaxed_in": "r²SCAN+rVV10", "starting_structure": "a calculated one from the Materials Project"}, "values": {"refractive_index_at_long_wavelengths": 1.45, "electronic_permittivity": 2.1, "refractive_index_at_589_nm": 1.45, "refractive_index_at_589_nm_by_polarisation": {"at 31° from a": 1.43, "along b": 1.46, "at 17° from c": 1.47}, "birefringence_at_long_wavelengths": 0.037, "birefringence_at_589_nm": 0.038, "abbe_number": 95, "onset_of_direct_absorption_at_1_per_μm_eV": 7.4, "onset_above_band_gap_eV": 2.42, "onset_of_direct_absorption_at_10_per_μm_eV": 7.49, "direct_absorption_at_589_nm_per_μm": 0, "efficiency_of_an_ideal_solar_cell_0.5_μm_thick_by_direct_absorption_percent": 0.0}, "ground_state": {"method": "r²SCAN+rVV10", "program": "dft", "energy_above_hull_meV_per_atom": 8, "magnetic_order": "ferromagnetic", "kind_of_order_is_decided_in_this_method": false}, "notes_on_the_results": {"notes": ["Every transition is moved up by 3.32 eV, which makes the least direct gap 4.99 eV, as in HSE06. That is also its band gap.", "The transition across r²SCAN+rVV10's least direct gap, at the zone-boundary point k = (0.5, 0, 0), is forbidden or nearly so: its Kane energy 2|p|²/m is under 0.01 eV. No transition at that point up to 3.0 eV higher has a mean Kane energy of 1 eV.", "Direct absorption that is under 1 per μm, but can still matter in a thick piece, begins at the least direct gap of 4.99 eV.", "Some polarisation reaches 1 per μm at 7.03 eV, but from 7.09 to 7.38 eV none does, and only at 7.55 eV do they all. The first polarisation lies at 15° from a and the last at 39° from c, 80° apart. In between, the strongest absorption falls back to 0.00 per μm, at 7.25 eV.", "Up to 12 eV, the mean ε₂, smoothed, has 5 peaks, of which the lowest in energy and the most prominent are 1.0 at 7.7 eV, 0.41 at 8.9 eV, 0.28 at 9.8 eV and 3.5 at 11.8 eV.", "The shift exceeds the gap that it corrects, so the strength of the absorption near the edge is uncertain. Where that absorption is strong, the index is uncertain too, even at long wavelengths. In a magnet one shift for all transitions is crude, and those within an ion's own shell, which colour many such crystals, are missing. Local fields would lower the index and the absorption most for light polarised perpendicular to its chains.", "A weaker band lies below the main absorption, and the onset at 1 per μm may be either's.", "The remaining notes are on the crystal's structure and ground state.", "The magnetic order is undecided, since the lowest states are too close to rank with confidence.", "The gap depends on the order: in r²SCAN+rVV10 and on the same k-points, another state, with opposed spins and no net moment, has a gap that is 0.08 eV wider."]}, "run_times": {"this_property": ["HSE06 single point with band energies (40 atoms, 24 k-points, bands at 6 k-points, spin-polarised): 1.8 min on 16 vCPUs (AMD EPYC).", "r²SCAN+rVV10 single point with independent-particle optics, 2 runs (40 atoms, 112 k-points, spin-polarised): 1.8 min (1 k-point for the optics, 62 empty bands) and 24 min (106 empty bands) on 16 vCPUs (AMD EPYC).", "Together these used 7.4 vCPU-hours."]}}